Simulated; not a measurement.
{"formula": "AlSb", "space_group": "F-43m", "property": "a dopant's or impurity's charge states, levels and formation energy", "of": {"defect": "interstitial Ta"}, "series": ["Guests between the atoms in AlSb (F-43m)", "Ta between the atoms in different crystals"], "results": {"r²SCAN+rVV10": {"method": {"name": "r²SCAN+rVV10 supercell at one k-point, searched from several starting structures in PBEsol, corrected for its size, and set against HSE06's band edges, with the energies of the states that are stable or nearly so from a larger supercell of 128 atoms at four k-points", "program": "VASP 6.6.1 for the supercells and the alignment of the band edges, and our DFT code for the host's permittivities, gap in HSE06 and competing phases, with our own scripts for the search, the relaxations and the size correction", "known_error": "As it's run here, against 10 measured levels of interstitials (all in Si or Ge), this method was 0.08 eV off on average, or 7% of the gap (18% at worst), where guessing mid-gap is 27% off. Any that it didn't find in the gap (2) count as at its edge. That passed our mark. As it's run here, against 33 measured levels of 4d and 5d metals on a site (21 in Si or Ge), this method was 0.18 eV off on average, or 14% of the gap (35% at worst), and mostly too high, where guessing mid-gap is 26% off. Any that it didn't find in the gap (5) count as at its edge. That passed our mark. The tests of the method as it's run here weren't blind: the calculation, and our rules for which values count, were refined after results on those cases had been seen, though nothing was fitted to them. Formation energies were checked only for 8 interstitial 3d metals in Si, and were 0.43 eV (16%) from measured ones on average, and mostly too low.", "formation_energies": "They are VASP's, all lowered by 0.01 eV, which is our DFT code's difference from it on single points at a charge of +1, each with its own elements. That is because VASP's PAW files here are lighter."}, "values": {"host_band_gap_in_HSE06_eV": 1.76, "stable_charges": [2, 1, 0, -1], "transition_levels": [{"charges": "+2/+1", "above_valence_band_eV": 0.66, "below_conduction_band_eV": 1.1}, {"charges": "+1/0", "above_valence_band_eV": 1.06, "below_conduction_band_eV": 0.69}, {"charges": "0/-1", "above_valence_band_eV": 1.43, "below_conduction_band_eV": 0.33}], "formation_energy_with_fermi_level_at_valence_band_top_eV": {"+3": 2.49, "+2": 2.14, "+1": 2.8, "0": 3.86, "-1": 5.29, "-2": 7.61}, "formation_energy_with_fermi_level_in_mid_gap_eV": 3.68, "growth_for_these_energies": {"favours_the_defect": "most", "chemical_potentials_from_elements_at_0_K_eV": {"Ta": -0.37}, "in_equilibrium_with": ["solid TaSb₂ from the Materials Project", "solid TaAl₃ from the Materials Project"]}, "unpaired_electrons": {"+2": 3, "+1": 2, "0": 1, "-1": 0}, "capture_of_a_carrier": {"check_of_the_relaxation_energy": {"method": "r²SCAN+rVV10 in VASP, on its own structures, corrected for each cell's size", "in_the_first_supercell_at_one_k_point_eV": 0.13, "in_128_atoms_with_four_k_points_eV": 0.12}, "charge_before": 0, "captures": "hole", "zero_phonon_line_eV": 1.06, "relaxation_energy_eV": 0.13, "mean_phonon_energy_meV": 31, "huang_rhys_factor": 4.1, "classical_barrier_to_nonradiative_capture_eV": 1.72, "emission_peak_if_radiative_eV": 0.94, "emission_width_at_300_K_eV": 0.2}}, "bader_charges": {"method": "Bader's partition of r²SCAN+rVV10's density in our DFT code, on VASP's structures and spins, in units of e. They are usually much smaller than formal charges.", "by_the_cell's_charge": {"+2": {"guest": 0.51, "nearest_neighbours": [{"element": "Al", "count": 4, "mean_charge": 1.76, "in_the_perfect_crystal": 1.84}, {"element": "Sb", "count": 6, "mean_charge": -1.7, "in_the_perfect_crystal": -1.84}]}, "+1": {"guest": 0.17, "nearest_neighbours": [{"element": "Al", "count": 4, "mean_charge": 1.75, "in_the_perfect_crystal": 1.84}, {"element": "Sb", "count": 6, "mean_charge": -1.72, "in_the_perfect_crystal": -1.84}]}, "0": {"guest": -0.08, "nearest_neighbours": [{"element": "Al", "count": 4, "mean_charge": 1.76, "in_the_perfect_crystal": 1.84}, {"element": "Sb", "count": 6, "mean_charge": -1.76, "in_the_perfect_crystal": -1.84}]}, "−1": {"guest": -0.35, "nearest_neighbours": [{"element": "Al", "count": 4, "mean_charge": 1.74, "in_the_perfect_crystal": 1.84}, {"element": "Sb", "count": 6, "mean_charge": -1.79, "in_the_perfect_crystal": -1.84}]}}}, "second_code": {"method": "Our DFT code repeated the stable states in r²SCAN+rVV10 as single points on VASP's structures and spins, with its own PAW files and its own energies of the elements. It then searched each for a lower electronic state, with the spin free and the atoms held. The structures, the band edges, any change in a larger supercell and any hydrogen-like estimate are taken from the first calculation, so those aren't checked.", "levels_above_valence_band": {"(+2/+1)": {"VASP_eV": 0.66, "dft_eV": 0.68, "difference_as_percent_of_the_gap": 1.2}, "(+1/0)": {"VASP_eV": 1.06, "dft_eV": 1.07, "difference_as_percent_of_the_gap": 0.7}, "(0/−1)": {"VASP_eV": 1.43, "dft_eV": 1.44, "difference_as_percent_of_the_gap": 0.9}}, "formation_energy_from_the_elements_in_mid_gap": {"VASP_eV": 3.32, "dft_eV": 3.31, "difference_as_percent": -0.3}, "search_by_charge": {"+2": "It found no state more than 0.05 eV lower.", "+1": "It found no state more than 0.05 eV lower.", "0": "It found no state more than 0.05 eV lower.", "−1": "It found no state more than 0.05 eV lower."}}, "g0w0": {"method": "Our DFT code ran G₀W₀ from r²SCAN, without spin–orbit coupling, on the host's own cell, with a k-mesh of 4×4×4, and on the defect's closed shells, with the supercell's 54 sites and one k-point. A closed shell's quasiparticle gives the level with the atoms held, and our own code corrects that for the cell's size, taking its charge as a point. VASP's energy of the relaxation that follows is added where an electron leaves, and subtracted where one arrives. A level that takes several electrons at once is the mean of its steps. These levels weren't converged in the cell's size or checked against measurements, and a d or f level can depend strongly on the functional from which G₀W₀ starts.", "host's_gap_eV": 1.95, "levels": {"(0/−1)": {"r²SCAN+rVV10's_level_as_percent_of_HSE06's_gap": 81, "G₀W₀'s_level_above_its_valence_band_eV": 1.52, "as_percent_of_its_gap": 78, "steps": [{"from_charge": -1, "to_charge": 0, "G₀W₀'s_level_with_the_atoms_held_eV": 1.46, "r²SCAN+rVV10's_relaxation_energy_eV": 0.11, "change_in_a_larger_supercell_eV": -0.06}]}}}}, "HSE06": {"method": {"name": "HSE06 supercell at one k-point, with the atoms relaxed from where r²SCAN+rVV10 left them after a search in PBEsol, and corrected for its size, with r²SCAN+rVV10's changes of energy in a larger supercell of 128 atoms at four k-points", "program": "Our DFT code, after the semilocal runs in VASP 6.6.1, with our own scripts for the search, the relaxations and the size correction", "known_error": "As it's run here, against 9 measured levels of interstitials (all in Si or Ge), this method was 0.13 eV off on average, or 12% of the gap (28% at worst), where guessing mid-gap is 26% off. Any that it didn't find in the gap (2) count as at its edge. That missed our pass mark, since it lacked over a fifth of the levels. It gave no value for 1 more. As it's run here, against 33 measured levels of 4d and 5d metals on a site (21 in Si or Ge), this method was 0.12 eV off on average, or 10% of the gap (32% at worst), and mostly too high, where guessing mid-gap is 26% off. Any that it didn't find in the gap (6) count as at its edge. That passed our mark. The tests of the method as it's run here weren't blind: the calculation, and our rules for which values count, were refined after results on those cases had been seen, though nothing was fitted to them."}, "values": {"host_band_gap_eV": 1.76, "stable_charges": [2, 1, 0, -1], "transition_levels": [{"charges": "+2/+1", "above_valence_band_eV": 0.64, "below_conduction_band_eV": 1.12}, {"charges": "+1/0", "above_valence_band_eV": 1.04, "below_conduction_band_eV": 0.71}, {"charges": "0/-1", "above_valence_band_eV": 1.41, "below_conduction_band_eV": 0.34}], "capture_of_a_carrier": {"check_of_the_relaxation_energy": {"method": "r²SCAN+rVV10 in VASP, on its own structures, corrected for each cell's size", "in_the_first_supercell_at_one_k_point_eV": 0.13, "in_128_atoms_with_four_k_points_eV": 0.12}, "charge_before": 0, "captures": "hole", "zero_phonon_line_eV": 1.04, "relaxation_energy_eV": 0.14, "mean_phonon_energy_meV": 32, "huang_rhys_factor": 4.3, "classical_barrier_to_nonradiative_capture_eV": 1.48, "emission_peak_if_radiative_eV": 0.9, "emission_width_at_300_K_eV": 0.21}}}, "DD-RSH-CAM": {"method": {"name": "DD-RSH-CAM supercell at one k-point, with the atoms relaxed from where r²SCAN+rVV10 left them after a search in PBEsol, and corrected for its size, with r²SCAN+rVV10's changes of energy in a larger supercell of 128 atoms at four k-points", "program": "Our DFT code, after the semilocal runs in VASP 6.6.1, with our own scripts for the search, the relaxations and the size correction", "known_error": "As it's run here, against 9 measured levels of interstitials (all in Si or Ge), this method was 0.23 eV off on average, or 20% of the gap (54% at worst), and mostly too high, where guessing mid-gap is 26% off. Any that it didn't find in the gap (2) count as at its edge. That missed our pass mark, since it lacked over a fifth of the levels. It gave no value for 1 more. As it's run here, against 31 measured levels of 4d and 5d metals on a site (21 in Si or Ge), this method was 0.17 eV off on average, or 13% of the gap (32% at worst), and mostly too high, where guessing mid-gap is 25% off. Any that it didn't find in the gap (6) count as at its edge. That passed our mark. It gave no value for 2 more. The tests of the method as it's run here weren't blind: the calculation, and our rules for which values count, were refined after results on those cases had been seen, though nothing was fitted to them."}, "values": {"host_band_gap_eV": 1.79, "stable_charges": [2, 1, 0, -1], "transition_levels": [{"charges": "+2/+1", "above_valence_band_eV": 0.67, "below_conduction_band_eV": 1.12}, {"charges": "+1/0", "above_valence_band_eV": 1.05, "below_conduction_band_eV": 0.74}, {"charges": "0/-1", "above_valence_band_eV": 1.41, "below_conduction_band_eV": 0.38}], "capture_of_a_carrier": {"check_of_the_relaxation_energy": {"method": "r²SCAN+rVV10 in VASP, on its own structures, corrected for each cell's size", "in_the_first_supercell_at_one_k_point_eV": 0.13, "in_128_atoms_with_four_k_points_eV": 0.12}, "charge_before": 0, "captures": "hole", "zero_phonon_line_eV": 1.05, "relaxation_energy_eV": 0.13, "mean_phonon_energy_meV": 32, "huang_rhys_factor": 4.2, "classical_barrier_to_nonradiative_capture_eV": 1.58, "emission_peak_if_radiative_eV": 0.92, "emission_width_at_300_K_eV": 0.21}}}}, "agreement": "The functionals r²SCAN+rVV10, HSE06 and DD-RSH-CAM agree that this defect can turn positive (a donor level) or negative (an acceptor level), and that it is stable at a charge of +2, +1, 0 and −1. A level counts here however deep it is, and needn't dope the crystal. Of the levels that can be compared, (+2/+1) differs most: r²SCAN+rVV10, HSE06 and DD-RSH-CAM put it 38%, 36% and 37% of the way up their gaps, and differ by 2% of the gap. These results aren't independent: the hybrids start from r²SCAN+rVV10's structures and spins, or from each other's, and try no other charge, and r²SCAN+rVV10 takes HSE06's band edges.", "formation_energy_from_the_elements_in_mid_gap": {"about": "The guest comes from its element at 0 K, and any atom that it replaces returns to its own, so no compound limits their chemical potentials. The Fermi level is in the middle of HSE06's gap, and each method has its own lowest charge there. The elements have r²SCAN's structures and magnetic orders in each method, but for weak moments and moves worth under 0.05 eV, and any change that r²SCAN found in a larger supercell is added in each. Unless it's noted otherwise, the r²SCAN and rev-vdW-DF2 values are VASP's, shifted by our DFT code's difference from it on single points in r²SCAN. The HSE06 value comes from the same code and supercells as its levels, with no dispersion forces. The rev-vdW-DF2 value comes from single points in VASP on r²SCAN's structures and spins, at each charge within 0.5 eV of the lowest in r²SCAN. HSE06's and rev-vdW-DF2's formation energies haven't been checked against measurements. HSE06's value rests on elemental Ta, and a hybrid is poorly suited to a metal with partly filled d bands.", "r²SCAN+rVV10": {"program": "VASP, shifted towards our DFT code", "charge": 1, "energy_eV": 3.31}, "HSE06": {"program": "our DFT code", "charge": 1, "energy_eV": 3.36, "by_charge_with_fermi_level_at_valence_band_top_eV": {"+2": 1.84, "+1": 2.48, "0": 3.52, "−1": 4.93}}, "rev-vdW-DF2": {"program": "VASP, shifted towards our DFT code", "charge": 1, "energy_eV": 3.51}, "agreement": {"on_the_sign": "they agree", "spread_eV": 0.2, "spread_as_percent_of_the_mean_size": 6}}, "explaining_quantities": {"about": "These are for the first supercell, and the charges that came out stable, except those whose energy is only an estimate. Each functional relaxes from the last one's structure, and stops once it's predicted to gain under 8 meV more (16 in r²SCAN, after its first step), so distances may be a few hundredths of an Å off its own minimum, or still the last one's. One k-point can split bonds that should be equal, by as much as 6% for a soft centre in a narrow gap, and so a splitting of that size doesn't show a real distortion. A guest's move off its site may be false too. Orbitals are Kohn–Sham ones at the supercell's one k-point, which misses the band edges, and count from that functional's own valence-band top with no correction for the cell's charge, so they aren't transition levels. The nearest atoms needn't all be bonded.", "host_band_edges_on_r²SCAN+rVV10's_structure_with_the_mean_potentials_aligned": {"r²SCAN+rVV10": {"valence_band_top_eV": 0.0, "conduction_band_bottom_eV": 1.42}, "HSE06": {"valence_band_top_eV": -0.26, "conduction_band_bottom_eV": 1.49}}, "host_static_permittivity_in_r²SCAN_principal_values": [11.5, 11.5, 11.5], "r²SCAN+rVV10": {"moments_and_shares": "within VASP's atomic spheres", "by_charge": {"+2": {"no_atom_moved_in_this_functional": true, "nearest_atoms_Å": {"Al": [2.78, 2.78, 2.79, 2.79], "Sb": [3.07, 3.07, 3.07, 3.07, 3.07, 3.07]}, "largest_move_of_a_host_atom_Å": 0.12, "the_cell's_moment_μB": 3, "moment_on_the_guest_μB": 1.48, "highest_filled_orbital": {"eV": -0.09, "percent_on_the_guest": 39}, "lowest_empty_orbital": {"eV": 0.89, "percent_on_the_guest": 64}}, "+1": {"nearest_atoms_Å": {"Al": [2.65, 2.75, 2.79, 2.79], "Sb": [3.05, 3.06, 3.07, 3.12, 3.12, 3.13]}, "largest_move_of_a_host_atom_Å": 0.12, "the_cell's_moment_μB": 2, "moment_on_the_guest_μB": 0.98, "highest_filled_orbital": {"eV": 0.54, "percent_on_the_guest": 63}, "lowest_empty_orbital": {"eV": 1.06, "percent_on_the_guest": 60}}, "0": {"no_atom_moved_in_this_functional": true, "nearest_atoms_Å": {"Al": [2.64, 2.65, 2.78, 2.8], "Sb": [3.0, 3.08, 3.09, 3.09, 3.1, 3.13]}, "largest_move_of_a_host_atom_Å": 0.14, "the_cell's_moment_μB": 1, "moment_on_the_guest_μB": 0.5, "highest_filled_orbital": {"eV": 0.75, "percent_on_the_guest": 59}, "lowest_empty_orbital": {"eV": 1.27, "percent_on_the_guest": 58}}, "-1": {"nearest_atoms_Å": {"Al": [2.63, 2.65, 2.7, 2.71], "Sb": [3.1, 3.1, 3.1, 3.1, 3.11, 3.12]}, "largest_move_of_a_host_atom_Å": 0.04, "the_cell's_moment_μB": 0, "highest_filled_orbital": {"eV": 0.93, "percent_on_the_guest": 60}, "lowest_empty_orbital": {"eV": 1.69, "percent_on_the_guest": 27}}}}, "HSE06": {"moments_and_shares": "Hirshfeld's and Voronoi's, in our DFT code", "by_charge": {"+2": {"nearest_atoms_Å": {"Al": [2.79, 2.79, 2.8, 2.8], "Sb": [3.07, 3.07, 3.08, 3.08, 3.08, 3.08]}, "largest_move_of_a_host_atom_Å": 0.13, "the_cell's_moment_μB": 3, "moment_on_the_guest_μB": 1.83, "highest_filled_orbital": {"eV": -0.12, "percent_on_the_guest": 24}, "lowest_empty_orbital": {"eV": 1.33, "percent_on_the_guest": 33}}, "+1": {"nearest_atoms_Å": {"Al": [2.65, 2.76, 2.8, 2.8], "Sb": [3.05, 3.05, 3.06, 3.11, 3.11, 3.12]}, "largest_move_of_a_host_atom_Å": 0.13, "the_cell's_moment_μB": 2, "moment_on_the_guest_μB": 1.2, "highest_filled_orbital": {"eV": 0.57, "percent_on_the_guest": 38}, "lowest_empty_orbital": {"eV": 1.49, "percent_on_the_guest": 30}}, "0": {"nearest_atoms_Å": {"Al": [2.63, 2.64, 2.78, 2.79], "Sb": [3.03, 3.09, 3.1, 3.1, 3.11, 3.12]}, "largest_move_of_a_host_atom_Å": 0.13, "the_cell's_moment_μB": 1, "moment_on_the_guest_μB": 0.61, "highest_filled_orbital": {"eV": 0.8, "percent_on_the_guest": 34}, "lowest_empty_orbital": {"eV": 1.68, "percent_on_the_guest": 28}}, "-1": {"no_atom_moved_in_this_functional": true, "nearest_atoms_Å": {"Al": [2.63, 2.65, 2.7, 2.71], "Sb": [3.1, 3.1, 3.1, 3.1, 3.11, 3.12]}, "largest_move_of_a_host_atom_Å": 0.04, "the_cell's_moment_μB": 0, "highest_filled_orbital": {"eV": 0.98, "percent_on_the_guest": 35}, "lowest_empty_orbital": {"eV": 2.07, "percent_on_the_guest": 9}}}}, "DD-RSH-CAM": {"moments_and_shares": "Hirshfeld's and Voronoi's, in our DFT code", "by_charge": {"+2": {"nearest_atoms_Å": {"Al": [2.79, 2.79, 2.8, 2.8], "Sb": [3.07, 3.07, 3.08, 3.08, 3.08, 3.08]}, "largest_move_of_a_host_atom_Å": 0.13, "the_cell's_moment_μB": 3, "moment_on_the_guest_μB": 1.84, "highest_filled_orbital": {"eV": -0.16, "percent_on_the_guest": 17}, "lowest_empty_orbital": {"eV": 1.39, "percent_on_the_guest": 32}}, "+1": {"nearest_atoms_Å": {"Al": [2.65, 2.77, 2.8, 2.8], "Sb": [3.05, 3.05, 3.06, 3.11, 3.11, 3.11]}, "largest_move_of_a_host_atom_Å": 0.13, "the_cell's_moment_μB": 2, "moment_on_the_guest_μB": 1.22, "highest_filled_orbital": {"eV": 0.54, "percent_on_the_guest": 37}, "lowest_empty_orbital": {"eV": 1.54, "percent_on_the_guest": 29}}, "0": {"nearest_atoms_Å": {"Al": [2.64, 2.65, 2.78, 2.8], "Sb": [3.03, 3.09, 3.1, 3.1, 3.11, 3.12]}, "largest_move_of_a_host_atom_Å": 0.13, "the_cell's_moment_μB": 1, "moment_on_the_guest_μB": 0.63, "highest_filled_orbital": {"eV": 0.76, "percent_on_the_guest": 34}, "lowest_empty_orbital": {"eV": 1.72, "percent_on_the_guest": 28}}, "-1": {"no_atom_moved_in_this_functional": true, "nearest_atoms_Å": {"Al": [2.63, 2.65, 2.7, 2.71], "Sb": [3.1, 3.1, 3.1, 3.1, 3.11, 3.12]}, "largest_move_of_a_host_atom_Å": 0.04, "the_cell's_moment_μB": 0, "highest_filled_orbital": {"eV": 0.92, "percent_on_the_guest": 34}, "lowest_empty_orbital": {"eV": 2.11, "percent_on_the_guest": 9}}}}}, "structure": {"host": {"relaxed_in": "r²SCAN+rVV10", "relaxed_by": "our DFT code", "cell": {"a": 6.158}, "sites": [["Al", "4a", 0, 0, 0], ["Sb", "4c", 0.25, 0.25, 0.25]], "starting_structure": "a measured one from the Crystallography Open Database"}, "defect_in_r²SCAN+rVV10": {"supercell_vectors_Å": [[9.237, 0.0, -9.237], [0.0, 9.237, -9.237], [9.237, 9.237, 0.0]], "the_16_nearest_atoms_from_the_guest_by_charge_Å": {"+2": [["Al", 1.6, 1.61, 1.6], ["Al", -1.6, 1.61, -1.6], ["Al", 1.61, -1.61, -1.61], ["Al", -1.61, -1.61, 1.61], ["Sb", 3.07, 0.0, -0.01], ["Sb", -3.07, 0.0, 0.01], ["Sb", 0.01, 0.0, -3.07], ["Sb", -0.01, 0.0, 3.07], ["Sb", 0.0, -3.07, 0.0], ["Sb", 0.0, 3.07, 0.0], ["Al", 4.62, -1.57, 1.56], ["Al", -4.62, -1.57, -1.56], ["Al", 1.57, 1.56, -4.62], ["Al", 4.62, 1.56, -1.57], ["Al", -4.62, 1.56, 1.57], ["Al", -1.56, 4.62, 1.56]], "+1": [["Al", 1.53, 1.54, 1.52], ["Al", -1.57, 1.62, -1.57], ["Al", -1.59, -1.61, 1.64], ["Al", 1.64, -1.61, -1.59], ["Sb", -3.05, -0.02, 0.01], ["Sb", 0.01, -0.02, -3.06], ["Sb", 0.0, -3.07, 0.0], ["Sb", -0.03, -0.02, 3.12], ["Sb", 3.12, -0.02, -0.03], ["Sb", -0.02, 3.13, -0.02], ["Al", -4.6, 1.54, 1.56], ["Al", 1.56, 1.54, -4.61], ["Al", -4.61, -1.56, -1.55], ["Al", -1.55, -1.57, -4.61], ["Al", 1.56, -4.63, 1.55], ["Al", -1.55, -4.62, -1.56]], "0": [["Al", 1.52, 1.53, 1.52], ["Al", -1.53, 1.54, -1.52], ["Al", -1.63, -1.56, 1.62], ["Al", 1.64, -1.58, -1.63], ["Sb", 0.01, -3.0, 0.0], ["Sb", 0.05, -0.01, -3.08], ["Sb", -0.04, 0.0, 3.09], ["Sb", 3.09, -0.01, -0.03], ["Sb", -3.1, 0.0, 0.04], ["Sb", 0.0, 3.13, 0.0], ["Al", -1.53, -4.59, -1.53], ["Al", 1.54, -4.59, 1.53], ["Al", -1.53, -1.54, -4.6], ["Al", 1.53, -1.55, 4.61], ["Al", 4.61, -1.56, 1.53], ["Al", -4.61, -1.55, -1.53]], "-1": [["Al", 1.52, 1.53, 1.52], ["Al", -1.53, 1.53, -1.53], ["Al", -1.55, -1.57, 1.55], ["Al", 1.56, -1.58, -1.56], ["Sb", -3.1, 0.02, 0.02], ["Sb", 3.1, 0.01, -0.02], ["Sb", -0.02, 0.02, 3.1], ["Sb", 0.03, 0.02, -3.1], ["Sb", 0.0, 3.11, 0.0], ["Sb", 0.01, -3.12, 0.0], ["Al", -4.6, -1.54, -1.52], ["Al", 4.6, -1.55, 1.52], ["Al", 1.52, -1.55, 4.6], ["Al", -1.52, -1.55, -4.6], ["Al", -1.55, 4.6, 1.54], ["Al", 1.54, 4.6, -1.55]]}}}, "notes": {"on all the methods": ["Charges from +3 to −3 were calculated, in a supercell of 54 atoms whose images lie 13.1 Å apart. There, at one mean-value k-point, away from Γ, VASP relaxed 87 defect structures with PBEsol, and then, with r²SCAN+rVV10, the best at each charge that the defect held. A relaxation stops, often at its first step in the second functional, once it is predicted to gain under 4 meV more in the first or 8 meV in the second (16 after its first step), and that gain is counted. One that runs out of steps may have up to 50 meV left. The size correction (after Kumagai and Oba) uses a static permittivity of 11.5. Of the structures in PBEsol, 60 began from random places, at charges of +3, +2, +1, 0 and −1. Where PBEsol left other forms near the best there, the lowest few were relaxed in r²SCAN+rVV10 too. That stage found no clearly lower state that is counted.", "Only its likeliest places and some random ones were calculated, so a lower one may have been missed.", "A guest that takes a host atom's site, and leaves that atom between the others, can count as this defect too, but the search often misses such forms. The values aren't compared with those of the two as separate defects, which may cost less.", "Only the nearest neighbours are listed, so longer bonds may be left out.", "Every value leaves out spin–orbit coupling, which in r²SCAN+rVV10 narrows the host's gap by 0.21 eV (14%). It is strong in the 5d shell of Ta, so any level or spin that involves that shell is less sure.", "The host was relaxed with its symmetry kept. On a coarser k-mesh that both codes took, VASP's gap with the supercell's PAW files differs from our DFT code's in HSE06 by +0.052 eV (+3.0%), and in DD-RSH-CAM by +0.204 eV (+11.4%). The conduction-band bottom is set by our DFT code's gap, so depths below it from VASP's cells would change by as much against VASP's own.", "DD-RSH-CAM's share of exact exchange comes from the electronic permittivity in r²SCAN, and wasn't made self-consistent. Fitted to the screening in the random-phase approximation on r²SCAN's bands, its inverse range is 1.14 Å⁻¹.", "The search can still miss a lower structure. In 91 settled defects of a random sample, twelve further random starting structures at each charge that they held lowered the least energy at some Fermi level by over 0.1 eV in 11, in r²SCAN's first supercell. The median of those falls was 0.4 eV (17% of the gap), and the largest 1.9 eV. Counting unstable charges too, 27 of 424 states fell by over 0.1 eV. This record's values include no such further random structures.", "To scale any error here, 0.1 eV is 5.7% of this crystal's gap in HSE06. The tests and other runs of ours that the methods' notes cite mostly used earlier builds of the programs."], "on r²SCAN+rVV10": ["Aligned by the mean electrostatic potential, HSE06's valence-band top lies 0.26 eV below r²SCAN+rVV10's, and its conduction-band bottom 0.07 eV above r²SCAN+rVV10's, whose gap is 1.42 eV with the supercell's settings. Unless it is said below, a deep level stays put while those edges move, so its depth changes by that edge's shift.", "With r²SCAN+rVV10, VASP also relaxed the states that are stable or nearly so in a larger supercell, of 128 atoms whose images lie 17.4 Å apart, and corrected them likewise. That changed their energies by −0.04 eV at +2, +0.03 eV at +1, +0.06 eV at 0 and 0.00 eV at −1. In that cell they and the perfect crystal were last relaxed with four k-points in place of one, which by itself changed their energies by up to 0.04 eV. The results include those changes, while the structures and the relaxation that follows a capture are the first cell's. Any other charge takes the change of the nearest one that was repeated. Counting from the valence-band top, the first cell alone gave (+2/+1) at 0.58 eV; (+1/0) at 1.03 eV; (0/−1) at 1.49 eV.", "At a charge of +2, with three unpaired electrons and 83% of the atoms' spin on one Ta, it has 4 Al at 2.78 Å and 6 Sb at 3.07 Å. At a charge of +1, with two unpaired electrons and 81% of the atoms' spin on one Ta, it has 4 Al at 2.65 to 2.79 Å and 6 Sb at 3.05 to 3.13 Å. At a charge of 0, with one unpaired electron and 77% of the atoms' spin on one Ta, it has 4 Al at 2.64 to 2.80 Å and 6 Sb at 3.00 to 3.13 Å. At a charge of −1, it has 4 Al at 2.63 to 2.71 Å and 6 Sb at 3.10 Å.", "From its element at 0 K, whatever else that would form, it costs 0.37 eV less.", "At a charge of 0 the defect can capture a hole from the valence-band top, which frees 1.06 eV. The atoms then move, by 1.9 amu^½ Å in mass-weighted distance, and give 0.13 eV to phonons, so the emission peaks at 0.94 eV. Of that relaxation, 0.03 eV is the correction for the cell's size, mostly for the ions' polarisation beyond it. The motion and its forces are only those within the cell. By the forces that set off that motion, the phonons' mean energy is 31 meV, and so the Huang–Rhys factor is 4.1. That makes the band 0.15 eV wide at half its height in the cold, and 0.20 eV at 300 K. The two states' parabolas cross 1.7 eV up, which is the classical barrier to capture without light. Any error in HSE06's gap passes into these energies. Stiff modes rule the phonons' mean energy, so the Huang–Rhys factor is a lower bound. This isn't the light of a transition within Ta's own d or f shells, which wasn't calculated. In our tests of an earlier version of this method in GaN, emission peaks were 0.15 to 0.9 eV too low, or 4 to 26% of its gap.", "Where Ta has a partly filled d or f shell, its levels are less sure, since r²SCAN misplaces such a shell.", "With the Fermi level at the valence-band top, the formation energy is 10.21 eV at a charge of −3. By these runs that charge is never stable, and in a larger cell the defect may not keep it.", "At a charge of −2, where it isn't stable, the last carriers may be the band's own, which only so small a cell holds near the defect. The size correction reaches 1.6 eV in the first supercell, so the energy at a charge of +3 is less sure.", "The chemical potentials rest on energies at 0 K in r²SCAN+rVV10, by our DFT code, of the elements, the host and any competing phases, each relaxed within its symmetry and searched for lower magnetic states in small cells. Those phases were picked from lists of known and predicted crystals by earlier calculations and learned potentials' estimates, so one may have been missed. Unmeasured cells that seem to be only the host with a little of the guest weren't counted."], "on HSE06": ["Our DFT code then relaxed the perfect cell and eight of the defect's structures in HSE06, on the same lattice but without dispersion forces. The perfect cell's atoms hardly moved. The valence-band top is the perfect cell's highest level, moved by HSE06's step from its k-point to the true top, and the gap of 1.8 eV is HSE06's by our DFT code.", "At each structure's end our DFT code searched for a lower electronic state, with the net spin free. The atoms were held in that search, so it can miss a state that is lower only once they have moved. For the states that count it found none more than 0.03 eV lower.", "With r²SCAN+rVV10, VASP also relaxed the states that are stable or nearly so in a larger supercell, of 128 atoms whose images lie 17.4 Å apart, and corrected them likewise. That changed their energies by −0.04 eV at +2, +0.03 eV at +1, +0.06 eV at 0 and 0.00 eV at −1. In that cell they and the perfect crystal were last relaxed with four k-points in place of one, which by itself changed their energies by up to 0.04 eV. HSE06 wasn't run in that cell, and its energies at those charges are given the same changes. Any other charge takes the change of the nearest one that was repeated.", "As the Fermi level rises through the gap, the defect's charge goes from +2 to +1, then 0, then −1. (+2/+1) lies 0.64 eV above the valence-band top and 1.12 eV below the conduction-band bottom. (+1/0) lies 1.04 eV above the valence-band top and 0.71 eV below the conduction-band bottom. (0/−1) lies 1.41 eV above the valence-band top and 0.34 eV below the conduction-band bottom.", "Counting from the valence-band top, the study from r²SCAN+rVV10's energies, in the same gap, has (+2/+1) at 0.66 eV; (+1/0) at 1.06 eV; (0/−1) at 1.43 eV.", "At a charge of +2, with three unpaired electrons and 61% of the atoms' spin on one Ta, it has 4 Al at 2.79 Å and 6 Sb at 3.08 Å. At a charge of +1, with two unpaired electrons and 60% of the atoms' spin on one Ta, it has 4 Al at 2.65 to 2.80 Å and 6 Sb at 3.05 to 3.12 Å. At a charge of 0, with one unpaired electron and 59% of the atoms' spin on one Ta, it has 4 Al at 2.63 to 2.79 Å and 6 Sb at 3.03 to 3.12 Å. At a charge of −1, it has 4 Al at 2.63 to 2.71 Å and 6 Sb at 3.10 Å.", "The defect's own relaxation in HSE06 gained 0.01 eV at +3, 0.01 eV at +2, 0.00 eV at +1, 0.01 eV at 0, 0.00 eV at −1, 0.00 eV at −2 and 0.00 eV at −3.", "At a charge of 0 the defect can capture a hole from the valence-band top, which frees 1.04 eV. The atoms then move, by 2.0 amu^½ Å in mass-weighted distance, and give 0.14 eV to phonons, so the emission peaks at 0.90 eV. Of that relaxation, 0.03 eV is the correction for the cell's size, mostly for the ions' polarisation beyond it. The motion and its forces are only those within the cell. By the forces that set off that motion, the phonons' mean energy is 32 meV, and so the Huang–Rhys factor is 4.3. That makes the band 0.16 eV wide at half its height in the cold, and 0.21 eV at 300 K. The two states' parabolas cross 1.5 eV up, which is the classical barrier to capture without light. Any error in HSE06's gap passes into these energies. Stiff modes rule the phonons' mean energy, so the Huang–Rhys factor is a lower bound. This isn't the light of a transition within Ta's own d or f shells, which wasn't calculated. This hybrid's light, as it's calculated here, wasn't checked against measurement.", "Where Ta has a partly filled d or f shell, its levels are less sure, since its starting structures and spins come from semilocal functionals, and a hybrid too can misplace such a shell."], "on DD-RSH-CAM": ["Our DFT code then relaxed the perfect cell and eight of the defect's structures in DD-RSH-CAM, on the same lattice but without dispersion forces. The perfect cell's atoms hardly moved. The valence-band top is the perfect cell's highest level, moved by DD-RSH-CAM's step from its k-point to the true top, and the gap of 1.8 eV is DD-RSH-CAM's by our DFT code. DD-RSH-CAM's share of exact exchange falls from 100% at short range to 10% at long range, which is the inverse of the crystal's electronic permittivity, and is half way between at 0.4 Å.", "At each structure's end our DFT code searched for a lower electronic state, with the net spin free. The atoms were held in that search, so it can miss a state that is lower only once they have moved. For the states that count it found none more than 0.03 eV lower.", "With r²SCAN+rVV10, VASP also relaxed the states that are stable or nearly so in a larger supercell, of 128 atoms whose images lie 17.4 Å apart, and corrected them likewise. That changed their energies by −0.04 eV at +2, +0.03 eV at +1, +0.06 eV at 0 and 0.00 eV at −1. In that cell they and the perfect crystal were last relaxed with four k-points in place of one, which by itself changed their energies by up to 0.04 eV. DD-RSH-CAM wasn't run in that cell, and its energies at those charges are given the same changes. Any other charge takes the change of the nearest one that was repeated.", "As the Fermi level rises through the gap, the defect's charge goes from +2 to +1, then 0, then −1. (+2/+1) lies 0.67 eV above the valence-band top and 1.12 eV below the conduction-band bottom. (+1/0) lies 1.05 eV above the valence-band top and 0.74 eV below the conduction-band bottom. (0/−1) lies 1.41 eV above the valence-band top and 0.38 eV below the conduction-band bottom.", "Counting from the valence-band top, the study from r²SCAN+rVV10's energies, in HSE06's gap of 1.8 eV, has (+2/+1) at 0.66 eV; (+1/0) at 1.06 eV; (0/−1) at 1.43 eV. That puts (+2/+1) 1.10 eV, (+1/0) 0.69 eV and (0/−1) 0.33 eV below HSE06's conduction-band bottom.", "At a charge of +2, with three unpaired electrons and 61% of the atoms' spin on one Ta, it has 4 Al at 2.80 Å and 6 Sb at 3.08 Å. At a charge of +1, with two unpaired electrons and 61% of the atoms' spin on one Ta, it has 4 Al at 2.65 to 2.80 Å and 6 Sb at 3.05 to 3.11 Å. At a charge of 0, with one unpaired electron and 60% of the atoms' spin on one Ta, it has 4 Al at 2.64 to 2.80 Å and 6 Sb at 3.03 to 3.12 Å. At a charge of −1, it has 4 Al at 2.63 to 2.71 Å and 6 Sb at 3.10 Å.", "The defect's own relaxation in DD-RSH-CAM gained 0.01 eV at +3, 0.01 eV at +2, 0.01 eV at +1, 0.00 eV at 0, 0.00 eV at −1, 0.00 eV at −2 and 0.00 eV at −3.", "At a charge of 0 the defect can capture a hole from the valence-band top, which frees 1.05 eV. The atoms then move, by 2.0 amu^½ Å in mass-weighted distance, and give 0.13 eV to phonons, so the emission peaks at 0.92 eV. Of that relaxation, 0.03 eV is the correction for the cell's size, mostly for the ions' polarisation beyond it. The motion and its forces are only those within the cell. By the forces that set off that motion, the phonons' mean energy is 32 meV, and so the Huang–Rhys factor is 4.2. That makes the band 0.15 eV wide at half its height in the cold, and 0.21 eV at 300 K. The two states' parabolas cross 1.6 eV up, which is the classical barrier to capture without light. Any error in DD-RSH-CAM's gap passes into these energies. Stiff modes rule the phonons' mean energy, so the Huang–Rhys factor is a lower bound. This isn't the light of a transition within Ta's own d or f shells, which wasn't calculated. This hybrid's light, as it's calculated here, wasn't checked against measurement.", "Where Ta has a partly filled d or f shell, its levels are less sure, since its starting structures and spins come from semilocal functionals, and a hybrid too can misplace such a shell."]}, "run_times": ["HSE06 single point, with a search for lower states, in our DFT code (54 atoms): 125 s on 8 vCPUs (AMD EPYC).", "HSE06 relaxation, with a search for lower states, in our DFT code (54 atoms): 87 s on 8 vCPUs (AMD EPYC).", "HSE06 band edges of the host in our DFT code (2 atoms): 5 s on 16 vCPUs (AMD EPYC).", "HSE06 relaxation, with a search for lower states, in our DFT code, 8 runs (55 atoms): 12 to 29 s each on one H200.", "DD-RSH-CAM single point, with a search for lower states, in our DFT code (54 atoms): 146 s on 8 vCPUs (AMD EPYC).", "DD-RSH-CAM relaxation, with a search for lower states, in our DFT code (54 atoms): 109 s on 8 vCPUs (AMD EPYC).", "DD-RSH-CAM band edges of the host in our DFT code (2 atoms): 6 s on 16 vCPUs (AMD EPYC).", "DD-RSH-CAM relaxation, with a search for lower states, in our DFT code, 8 runs (55 atoms): 20 to 37 s each on one H200.", "HSE06 single point, with a search for lower states, in our DFT code (55 atoms): 20 s on one H200.", "DD-RSH-CAM single point, with a search for lower states, in our DFT code (55 atoms): 27 s on one H200.", "HSE06 single point of a reference in our DFT code (1 atoms): 13 s on 8 vCPUs (AMD EPYC).", "r²SCAN+rVV10 single point, with a search for lower states, in our DFT code, 5 runs (54 to 55 atoms): 78 to 119 s each on 8 vCPUs (AMD EPYC, Intel Xeon).", "r²SCAN+rVV10 single point of a reference in our DFT code (1 atoms): 6 s on 8 vCPUs (Intel Xeon).", "G₀W₀ of the host in our DFT code (2 atoms): 10 s on 16 vCPUs (Intel Xeon).", "G₀W₀ of a doped supercell in our DFT code (55 atoms): 80 s on 16 vCPUs (Intel Xeon)."]}